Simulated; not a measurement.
{"film": "amorphous In–Zn oxide (In:Zn = 2:1)", "defect": "two H in an oxygen vacancy", "series": "Pairs of H in oxygen vacancies in amorphous In–Zn oxide (In:Zn = 2:1), from site to site", "method": "Plane-wave PAW DFT in our DFT code, at the one k-point (¼, ¼, ¼) and at the film's own fixed lattice. r²SCAN found the structures, with the middle of a smooth cutoff at 330 eV in the searches and then at 540 eV. HSE06, DD-PBE0 and HISS are single points at those structures, at 510 eV. DD-PBE0 has 1/ε∞ = 0.246 of exact exchange, by the film's calculated ε∞, and HISS is a double range-separated hybrid. An even number of electrons was relaxed without spin, and then tested for a lower magnetic state in r²SCAN, but in the hybrids only at saddles with a narrow gap. \"HSE06, relaxed\" is no single point, but has each structure converged again in HSE06. At each charge DFT relaxed starting structures about the site, and for a full shell that stayed there a learned potential proposed more. The lowest form at the site was taken, which needn't be the lowest in the cell. Where hops were searched, it then settled, step by step, into any lower minimum that it reaches with its electrons kept, either over less than 0.2 eV or, if that minimum is no hop away, by a way no higher than its lowest hop. Values are for the settled form unless they say otherwise. At charge 0 only forms with both H on metals were searched, and others may lie lower. At +2, which was searched less widely, the pair is H₂, or one H on metal with a hydroxyl near it. A formation energy has the Fermi level at the conduction edge, counts O from ½O₂ and H from ½H₂ at rest, and has Kumagai and Oba's correction for a charge's images. A level (q/q′) is the Fermi level at which those charges tie. Levels are counted from the same method's conduction edge in the perfect cell, with its atoms at rest, so a negative one is in the gap and a positive one in the band. That edge is at Γ, from a 2×2×2 mesh. Electrons that spread over more than a quarter of the atoms are the band's, and give no value. Atoms' shares and charges, lengths and harmonic wavenumbers are r²SCAN's. A free energy adds the ideal gas and three modes for each atom that comes or goes, and no other change in the film's vibrations or edges. To see whether the glass itself had relaxed, each full shell's form was undone, with any missing O put back in the best of up to 25 holes. A form one hop away wasn't, and may include such a gain. It's the end of one of the lowest few hops, and others may end lower. In, Ga and Zn count as bonded to O within 2.65, 2.35 and 2.5 Å, and to H within 2.45, 2.2 and 2.25. A bond to O is broken or made if it passes that by 0.15 Å on both sides. Coordinates are in Å from the O, the vacant site, the H or the middle of two H.", "film's_making": "The film is modelled by 8 cubic, periodic and stoichiometric cells of 168 atoms, with no surface and no hydrogen of their own. A learned potential cooled each from a melt, at 30 K/ps from 1,900 to 700 K, at no pressure. Most compositions were cooled more slowly, but those like this one then tend to crystallise. r²SCAN relaxed the cells to zero pressure, though a cube keeps a shear stress of about 1 GPa, and aged them: it put a vacancy (neutral, and +2) or a proton at each O, or a hydride beside each metal atom, relaxed, undid that and relaxed again, and kept any form that was over 0.04 eV lower with no O–O or metal–metal bond. A wider search can still find lower ones. A sputtered or ALD film isn't made so, and its structure may differ.", "known_errors": "At 34 sites r²SCAN's search was repeated with twice the effort and another seed. Of their 60 forms, 49 kept their energy within 0.05 eV. Seven came out lower, by up to 0.4 eV (about 30% of r²SCAN's gap), and four higher, by up to 0.75. Forms in five compositions were relaxed again in cells eight times as large, in r²SCAN at the lower cutoff and with no new search. Some bare vacancies then gave their electrons to the band, and fell by 0.4 to 1.5 eV (30% of r²SCAN's gap or more), so the small cell can hold forms that a film wouldn't. They were all three neutral ones whose filled level lay within 0.3 eV of the conduction edge, three of 13 from there to 0.7, and seven of nine at +1 within 0.6, but none of 13 deeper forms. With electrons kept at the defect, 39 levels moved by 0.05 eV (root mean square; 4% of that gap), and 81 formation energies by 0.06, but 20 others, in which more than five atoms move over 0.5 Å, by 0.18 (15%). At the same structures, 16 r²SCAN levels differed in VASP by 0.04 eV, and 40 formation energies by 0.07 (root mean squares; 3 and 5% of the gap). From each method's conduction edge, 29 levels lay on average 0.57 eV higher in r²SCAN than in the RPA with G₀W₀'s edge, and 0.40 higher in HSE06 (19 and 14% of G₀W₀'s gap). DD-PBE0's and HISS's differed from the RPA's by 2 and 5% of it (root mean squares), though their gaps are 17% wider.", "lab_check": "We found no measured thermodynamic level or formation energy of this defect in an amorphous film, so those and their trends with composition are unchecked. HSE06's gap of amorphous InGaZnO₄ is 21% under measured ones, and DD-PBE0's and HISS's are 8 to 9% over.", "cell": {"atoms": "In48 Zn24 O96", "side_Å": 13.01, "film's_density_g/cm³": 6.48}, "site": "cell 7, site 147 (In3Zn), an O that was chosen at random, apart from its cell's others", "that_O_in_the_perfect_film": {"its_metals_(and_how_many_O_each_has)": "In at 2.11 Å (5 O), In at 2.14 Å (5 O), In at 2.16 Å (6 O), Zn at 2.39 Å (5 O)", "Bader_charge_e": -1.3, "electron's_potential_energy_over_the_mean_at_O_eV": 0.65, "atoms_within_3.5_Å_xyz": "O 0.00 0.00 0.00; In -1.68 0.86 0.93; In 0.75 -1.77 0.94; In 0.38 -0.54 -2.06; Zn 1.41 1.16 1.54; O 1.11 -2.30 -1.02; O -0.36 1.41 2.45; O -1.18 -1.93 1.80; O 2.59 1.39 0.13; O 1.53 -0.62 2.51; O -1.39 0.47 -2.66; O 1.18 1.44 -2.43; O -1.76 2.48 -0.36; O -3.14 -0.26 -0.06; In -0.72 2.45 -2.20"}, "cell's_gap_eV": {"r²SCAN": 0.91, "HSE06": 1.94, "DD-PBE0": 2.59, "HISS": 2.83, "HSE06, relaxed": 2.01}, "calculated_static_permittivity_in_the_correction": 14.2, "charges": [{"charge": "+2", "starting_structures": "31, of which 1 went to another place or bonding", "hydrogen_is": "one H on metal and a hydroxyl", "hydrogen": [{"nearest_O_Å": 2.633, "its_metals": "In at 1.98 Å (5 O), In at 2.08 Å (4 O)", "other_H_Å": 2.368, "Bader_charge_e": -0.5}, {"nearest_O_Å": 0.969, "next_O_Å": 2.12, "between_those_O_Å": 2.73, "nearest_O's_metals": "Zn at 1.98 Å (4 O), In at 2.23 Å (6 O), In at 2.27 Å (6 O)", "other_H_Å": 2.368, "Bader_charge_e": 0.57}], "from_the_chosen_site_Å": 1.18, "film's_change": {"furthest_move": "Zn by 0.73 Å", "move_over_0.5_Å": "1 Zn", "bonds_broken": "1 Zn–O", "bonds_made": "1 Zn–O"}, "atoms_within_3.5_Å_xyz": "H -1.10 -0.36 0.25; H 1.10 0.36 -0.25; O 1.48 1.05 0.32; Zn 0.56 0.83 2.06; O 0.26 0.90 -2.12; In -0.28 -2.10 1.03; In -0.68 -1.02 -2.37; O -0.10 -2.51 -0.98; O 0.70 -1.03 2.49; In -2.70 0.36 1.16; O -1.36 0.99 2.63; O -2.57 2.04 -0.09; O 2.92 -1.48 0.32; In -1.71 2.01 -2.00; In 1.59 2.58 -1.35", "H's_wavenumbers_cm⁻¹": [3677, 1131, 927, 876, 678, 647], "formation_energy_eV": {"r²SCAN": 1.18, "HSE06": 1.24, "DD-PBE0": 1.82, "HISS": 2.1, "HSE06, relaxed": 1.3}, "of_which_the_images'_correction_in_r²SCAN_eV": 0.36, "to_add_for_a_free_energy_eV": {"for its O, against 0.2 bar of O₂": {"100 °C": -0.38}, "for its H, against 0.05 bar of H₂": {"100 °C": 0.72}, "note": "Those two gases can't be in equilibrium together. In H₂, water sets a far lower potential for O, which wasn't calculated."}}, {"charge": "+1", "starting_structures": "2, of which 1 gave electrons to the conduction band", "hydrogen_is": "two H on metals", "hydrogen": [{"nearest_O_Å": 2.572, "its_metals": "In at 1.85 Å (4 O), In at 1.88 Å (4 O)", "other_H_Å": 2.439, "Bader_charge_e": -0.42}, {"nearest_O_Å": 2.327, "its_metals": "Zn at 1.80 Å (4 O), In at 2.29 Å (5 O), In at 2.41 Å (4 O)", "other_H_Å": 2.439, "Bader_charge_e": -0.22}], "from_the_chosen_site_Å": 1.34, "film's_change": {"furthest_move": "O by 1.37 Å", "move_over_0.5_Å": "4 O and 1 In", "bonds_broken": "1 In–O and 1 Zn–O", "bonds_made": "4 In–O"}, "formation_energy_eV": {"r²SCAN": 4.26, "HSE06": 4.57, "DD-PBE0": 4.86, "HISS": 5.3}, "of_which_the_images'_correction_in_r²SCAN_eV": 0.07}, {"charge": "0", "starting_structures": "39, of which 1 went to another place or bonding", "hydrogen_is": "two H on metals", "hydrogen": [{"nearest_O_Å": 2.551, "its_metals": "In at 1.84 Å (4 O), In at 1.85 Å (4 O)", "other_H_Å": 2.58, "Bader_charge_e": -0.43}, {"nearest_O_Å": 2.592, "its_metals": "In at 1.87 Å (5 O), In at 2.31 Å (4 O)", "other_H_Å": 2.58, "Bader_charge_e": -0.49}], "from_the_chosen_site_Å": 1.2, "film's_change": {"furthest_move": "O by 1.31 Å", "move_over_0.5_Å": "3 O and 1 In", "bonds_broken": "1 In–O and 1 Zn–O", "bonds_made": "4 In–O"}, "H's_wavenumbers_cm⁻¹": [1689, 1331, 863, 812, 661, 645], "formation_energy_eV": {"r²SCAN": 3.47, "HSE06": 3.28, "DD-PBE0": 3.28, "HISS": 3.44, "HSE06, relaxed": 3.28}, "a_lower_form_one_hop_away": {"hop": "H moves among the metals", "barrier_in_r²SCAN_eV": 0.24, "formation_energy_eV": {"r²SCAN": 3.26, "HSE06": 3.15, "DD-PBE0": 3.14, "HISS": 3.42, "HSE06, relaxed": 3.16}}, "to_add_for_a_free_energy_eV": {"for its O, against 0.2 bar of O₂": {"100 °C": -0.38}, "for its H, against 0.05 bar of H₂": {"100 °C": 0.6}, "note": "Those two gases can't be in equilibrium together. In H₂, water sets a far lower potential for O, which wasn't calculated."}}], "level_(+2/0)_from_the_conduction_edge_eV": {"r²SCAN": 1.15, "HSE06": 1.02, "DD-PBE0": 0.73, "HISS": 0.67, "HSE06, relaxed": 0.99}, "that_level_with_the_lower_forms_one_hop_away_eV": {"r²SCAN": 1.04, "HSE06": 0.96, "DD-PBE0": 0.66, "HISS": 0.66, "HSE06, relaxed": 0.93}, "stable_charge_at_the_conduction_edge,_before_any_hop": {"r²SCAN": "+2", "HSE06": "+2", "DD-PBE0": "+2", "HISS": "+2", "HSE06, relaxed": "+2"}, "those_methods_agree_on_it": true, "formation_energy_of_this_site's_vacancy_with_no_H,_before_any_settling_elsewhere,_by_charge_eV": {"+2": {"r²SCAN": 1.33, "HSE06": 1.46, "DD-PBE0": 2.04, "HISS": 2.4, "HSE06, relaxed": 1.56}, "0": {"r²SCAN": 3.55, "HSE06": 3.42, "DD-PBE0": 3.44, "HISS": 3.98, "HSE06, relaxed": 3.4}}, "energy_of_filling_it_from_H₂,_for_each_H,_with_electrons_at_the_conduction_edge_eV": {"from charge 0 to 0": {"r²SCAN": -0.04, "HSE06": -0.07, "DD-PBE0": -0.08, "HISS": -0.27, "HSE06, relaxed": -0.06}, "from charge +2 to 0": {"r²SCAN": 1.07, "HSE06": 0.91, "DD-PBE0": 0.62, "HISS": 0.52, "HSE06, relaxed": 0.86}}, "repeats": [{"method": "Exact exchange with RPA correlation in our DFT code, on r²SCAN's orbitals, with a screening cutoff of 200 eV and at the same k-point and structures. The program warns of so coarse a mesh, but in one InGaZnO₄ cell a 2×2×2 one moved a level and two barriers by under 0.01 eV (about 1% of a barrier). The gap and the edge are G₀W₀'s, on r²SCAN, with a 2×2×2 mesh and a screening cutoff of 100 eV, and the images' correction is r²SCAN's.", "cell's_gap_eV": 2.21, "level_(+2/0)_from_the_conduction_edge_eV": 0.62}], "notes": ["At charge +1, in relaxed HSE06, the electrons lie in the conduction band, so there is no value.", "At charge +1, the program warns of gap_may_close in relaxed HSE06.", "At charge +1, relaxing in HSE06 led to another structure, with a move of 1.9 Å, so that has no value."], "note_on_the_runs": "A run of rough relaxations has up to four, with the time of all and the steps of the longest.", "run_times": ["rough r²SCAN relaxations of a search, in our DFT code, 19 runs (168 to 169 atoms): 61 to 549 s each on 4 vCPUs (AMD EPYC).", "relaxations with a learned potential, and not DFT, 2 runs (169 atoms): 7 to 8 s each on one shared H100.", "rough r²SCAN relaxations of a search, in our DFT code, 16 runs (168 to 169 atoms): 39 to 615 s each on 8 vCPUs (AMD EPYC, Intel Xeon).", "r²SCAN relaxation and single point, in our DFT code, 4 runs (168 to 169 atoms): 189 to 344 s each on 8 vCPUs (AMD EPYC).", "single points in HSE06, DD-PBE0, HISS, with the search for lower states, in our DFT code, 3 runs (168 to 169 atoms): 37 to 51 s each on one H200.", "HSE06 relaxation and single point, in our DFT code, 2 runs (169 atoms): 22 to 23 s each on one H100.", "r²SCAN force constants by finite differences, in our DFT code, 3 runs (168 to 169 atoms): 159 to 760 s each on 8 vCPUs (AMD EPYC).", "single points in HSE06, DD-PBE0, HISS, with the search for lower states, in our DFT code (169 atoms): 86 s on one H100.", "HSE06 relaxation and single point, in our DFT code, 2 runs (168 to 169 atoms): 23 to 60 s each on one H200.", "the molecule O₂ in each method, in our DFT code (2 atoms): 246 s on 8 vCPUs (AMD EPYC).", "the molecule H₂ in each method, in our DFT code (2 atoms): 141 s on 8 vCPUs (AMD EPYC).", "single point with r²SCAN, then GW, in our DFT code (168 atoms): 42 s on one H200.", "single point with r²SCAN, then the RPA, in our DFT code, 2 runs (169 atoms): 92 to 93 s each on one H200.", "single points in r²SCAN, HSE06, DD-PBE0, HISS, with the search for lower states, in our DFT code (168 atoms): 124 s on one H200.", "single points in HSE06, with the search for lower states, in our DFT code (168 atoms): 36 s on one H200."]}